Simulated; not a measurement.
{"formula": "CePd2Ge2", "space_group": "I4/mmm", "property": "phonon-limited electrical resistivity", "method": {"name": "An attempt at harmonic phonons and their coupling to the electrons by linear response in r²SCAN, without spin–orbit coupling, and then at the Boltzmann equation, whose result our own script scales to the converged plasma energy", "program": "dft", "known_error": "In our tests it gave 0.35 to 1.6 times the measured resistivities of 37 compounds, and typically 0.85 times, but no crystal in those tests has f electrons among its bands."}, "notes": ["The remaining notes are on the crystal's structure and ground state.", "r²SCAN leaves the 4f electron of trivalent Ce at the Fermi level, which can make an insulator a metal. A partly filled 4f shell has several states in r²SCAN, and a calculation can end in one that is up to 0.1 eV per atom above the lowest.", "r²SCAN can give a metal moments that are too large, or that the real one lacks, and can choose the wrong order."], "caution": "Some of these results are doubtful; see the notes after them.", "structure": {"cell": {"a": 4.348, "c": 10.078}, "sites": [["Ce", "2a", 0, 0, 0], ["Pd", "4d", 0, 0.5, 0.25], ["Ge", "4e", 0, 0, 0.3775]], "relaxed_in": "r²SCAN", "starting_structure": "a calculated one from the Materials Project"}, "values": {"resistivity_300K_microohm_cm": null}, "ground_state": {"method": "r²SCAN", "program": "dft", "energy_above_hull_meV_per_atom": 0, "magnetic_order": "antiferromagnetic"}, "notes_on_the_results": {"notes": ["No value is given. The ground state has moments, which a run in PBEsol didn't keep, and this calculation is of the crystal without them.", "The run's numbers follow all the same. They may be far off.", "The DFT code relaxed the crystal again in r²SCAN, where its volume is 2.0% smaller and its cell's proportions change by 2%. Linear response gave its harmonic phonons and their coupling to the electrons, on a mesh that stands for a supercell 12 Å wide. The electrons' smearing of 0.4 eV, with which the phonons were calculated, can hide a weak charge-density wave. For the sums over the Fermi surface, the phonons and their coupling were interpolated onto a much denser mesh.", "By the Boltzmann equation, phonons give a perfect crystal 38.6 μΩ cm at 300 K, as the inverse of its mean conductivity. It is 56.8 in the plane of a and b, and 23.6 along c.", "Carriers, in r²SCAN: a plasma energy of 2.99 eV, 1.31 states per eV per atom at the Fermi level, and a root mean square speed of 0.22 × 10⁶ m/s. The plasma energy is a root mean square over directions. It is 2.83 in the plane of a and b, and 3.29 along c.", "Scattering: λ = 0.22, and λ_tr = 0.42 with each collision counted by how much it turns the current. Half of λ_tr comes from phonons under 8.4 meV. The lifetime, by Drude's formula, is 14.1 fs.", "In μΩ cm, the resistivity is 1207 λ_tr over the square of the plasma energy in eV, times 0.98 for how fully 300 K excites the phonons, and times 0.70 for the rest: the current favours the states that scatter least, and the bands change within kT of the Fermi level. With only the temperature and the phonons' excitation changed, as in Ziman's formula, it rises by 0.346% per K at 300 K, and falls to 8.01 μΩ cm at 77 K, where that formula errs high. Half of the resistivity at 77 K comes from phonons under 7.8 meV.", "The mean free path, weighted by the current, is 4.30 nm. A square wire 8 nm wide along c, the best of three directions at right angles, would have 31.6 μΩ cm, if its walls scatter every electron diffusely. Wires in other directions may differ: in our two tests on cubic metals, they gave up to 7% more in NiAl, and about twice as much in ReO₃.", "By Drude's formula, the resistivity is scaled from the plasma energy on the Fermi surface's mesh to the converged one. The mean free path isn't scaled, and its change with the mesh isn't given. With an eighth of the points on the mesh for the Fermi surface, the resistivity comes out 2% lower, and changes by up to 3% along single directions, and the wire's differs by 1%. The full mesh's density of states is within 3% of the converged one. The phonons' own mesh wasn't refined. At q = (0.5, 0, 0.5) in the reciprocal axes of the cell that is given, where a distortion would double the primitive cell, the phonons are merely interpolated, so an instability there could be missed.", "Spin fluctuations are left out, and if they are strong here they would add to the resistivity. r²SCAN treats the f electrons of Ce as ordinary band electrons, which is wrong where they are nearly localised. Their repulsion, which is left out, makes them heavier and scatters the carriers, so the real resistivity may be several times higher. Spin–orbit coupling is left out, which may matter with Ce.", "The remaining notes are on the crystal's structure and ground state.", "Learned potentials relaxed some other structures of this formula and put them higher, and DFT didn't calculate them, so one may still be lower."]}, "run_times": {"this_property": ["r²SCAN single point, 2 runs (5 atoms): 7 s (128 k-points) and 14 s (972 k-points) on 4 vCPUs (Intel Xeon).", "r²SCAN relaxation (5 atoms, 400 k-points, 6 steps): 17 s on 4 vCPUs (Intel Xeon).", "r²SCAN DFPT electron–phonon coupling with its ground state, Boltzmann resistivity and Eliashberg equations (5 atoms, 432 k-points, 16-point q-mesh, 8,192-point fine k- and q-mesh): 83 min on 16 vCPUs (Intel Xeon).", "Together these used 22 vCPU-hours."]}}